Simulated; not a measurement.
{"formula": "Ag2TeO4", "space_group": "C2/m", "property": "Bader charges", "method": {"name": "r²SCAN, with Bader's analysis of the density", "program": "our DFT code", "known_error": "In our tests on over 100 crystals, our DFT code's and VASP's mean charges of an element differed by 0.01 e in the median, and by about 0.3 e at most, in perchlorates, where our DFT code's match a calculation with all the electrons."}, "notes": ["Sites are numbered by element in the order of the structure's list, and are given only where an element's atoms differ by 0.05 e or more.", "A Bader charge is not an oxidation state: in a salt it's usually smaller, and in an alloy it also counts how the atoms share the space.", "Our own script averages the atoms' charges, and gives any maximum of the density on a bond between two like atoms of a non-metal or metalloid to those atoms.", "Electrons between the atoms, as in an electride, count as an atom's unless the density has a maximum there.", "The values leave out spin–orbit coupling.", "The remaining notes are on the crystal's structure and ground state.", "r²SCAN puts Cu's and Ag's filled d levels too high, so such a compound's gap is typically 0.8 to 1.5 eV too narrow, and can close."], "values": {"mean_charges_e": {"Ag": 0.67, "Te": 3.28, "O": -1.15}, "charges_of_unlike_sites_e": {"O1": -1.12, "O2": -1.18}, "mean_basin_volumes_Å3": {"Ag": 17.4, "Te": 9.3, "O": 12.6}}, "structure": {"cell": {"a": 12.601, "b": 3.087, "c": 5.212, "beta": 111.35}, "sites": [["Ag", "4i", 0.301, 0, 0.334], ["Te", "2a", 0, 0, 0], ["O", "4i", 0.1417, 0, 0.9636], ["O", "4i", 0.4508, 0, 0.7323]], "relaxed_in": "r²SCAN", "starting_structure": "a calculated one from the Alexandria database"}, "ground_state": {"method": "r²SCAN", "program": "our DFT code", "energy_above_hull_meV_per_atom": 44, "magnetic_order": "none"}, "notes_on_the_results": {"notes": ["The remaining notes are on the crystal's structure and ground state.", "The crystal lies 44 meV per atom above another structure of this formula, one from the Materials Project in space group C2/c."]}, "run_times": {"this_property": ["Our DFT code, r²SCAN single point with Bader charges (7 atoms, 1,024 k-points): 10 s on 16 vCPUs (AMD EPYC)."]}}